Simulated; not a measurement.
{"formula": "BaFe2Se3", "space_group": "Pmc2_1", "property": "lattice thermal conductivity", "of": {"temperature_K": 600}, "method": {"name": "the phonons' Boltzmann equation with three-phonon, four-phonon and isotope scattering but none by spins, and wave-like tunnelling between branches, on forces from r²SCAN+rVV10", "program": "The DFT code, phono3py 4.13 and FourPhonon 1.3, with our own scripts for the force constants", "known_error": "In our tests near 300 K, some in PBEsol, crystals that were too anharmonic for this method or had imaginary modes came out at 0.3 to 4 times the measured value."}, "notes": ["The forces are those of the antiferromagnetic state that was calculated, at 0 K. Heat that the spins carry is left out, and so is their scattering of phonons. That scattering would lower the lattice's part, above all where the spins are disordered. In our test at 300 K, MnF₂, MnO and MnTe, and NiO and Fe₂O₃ with a U, came out at 0.7 to 1.4 times their measured conductivities, but Cr₂O₃ at 3.4 times.", "An element's sites are numbered in the order in which the structure lists them.", "Wavevectors q are in the reciprocal axes of the conventional cell.", "The remaining notes are on the crystal's structure and ground state.", "Without a U, the gap in r²SCAN+rVV10 of a compound with moments on an open d shell can be several times too narrow.", "r²SCAN+rVV10 can choose the wrong magnetic order, or give one to a crystal that really has none."], "caution": "Some of these results are doubtful; see the notes after them.", "structure": {"cell": {"a": 5.374, "b": 9.146, "c": 12.08}, "sites": [["Ba", "2a", 0, 0.2239, 0], ["Ba", "2b", 0.5, 0.2711, 0.3681], ["Fe", "4c", 0.2638, 0.1114, 0.6797], ["Fe", "4c", 0.2647, 0.3971, 0.6956], ["Se", "2a", 0, 0.0608, 0.2775], ["Se", "2a", 0, 0.2676, 0.5656], ["Se", "2a", 0, 0.4838, 0.3292], ["Se", "2b", 0.5, 0.0115, 0.0403], ["Se", "2b", 0.5, 0.2396, 0.8267], ["Se", "2b", 0.5, 0.4248, 0.093]], "relaxed_in": "r²SCAN+rVV10", "starting_structure": "a measured one from the Crystallography Open Database"}, "values": {"conductivity_W_per_m_K": null}, "ground_state": {"method": "r²SCAN+rVV10", "program": "dft", "energy_above_hull_meV_per_atom": 0, "magnetic_order": "antiferromagnetic"}, "notes_on_the_results": {"notes": ["Those differ slightly, which adds to the error of any difference between the runs, and can by itself fail a check.", "The conductivity isn't settled, since at 600 K the calculated widths of its phonons are on average 10.1% of their frequencies, and we trust this perturbation theory only up to 8%. Without four-phonon scattering, whose calculated rates are unsure once they are so high, the mean width would be 5.5%. The fitted force constants give no imaginary phonon.", "The solution itself came to 0.38 W/(m K), as a mean over directions. That and the figures below may be far off, and count as no values. In our tests, crystals that were too anharmonic mostly came out at 0.4 to 0.9 times their measured conductivities, but CuI at 4 times. The force constants were fitted to the forces in 36 randomly displaced supercells, with Born charges found by perturbation theory with PBEsol+U, on the crystal as relaxed in that, with a U of 3.5 eV on Fe.", "By direction, the solution came to 0.59 W/(m K) along a, 0.30 along b and 0.24 along c.", "The heat capacity is 1.65 MJ/(m³ K). In displacements as large as classical thermal motion's, the cubic forces are 30% of the harmonic ones. The strongest bonds set that figure, which says little of a loosely held atom. Over all the modes, most of which carry little heat, the phonons' widths are on average 10.1% of their frequencies, and would be 5.5% without four-phonon scattering. Four-phonon collisions make 28% of the scattering of those that carry the heat.", "Half of the heat is carried by phonons below 38 cm⁻¹, and nine tenths below 203, in a spectrum that reaches 300. Half is carried by free paths of over 1.4 nm, in modes that hold 1.5% of the heat capacity. Half is carried by phonons that are faster than 1.4 km/s, and half by those that live longer than 1.2 ps. These medians follow whichever modes still carry the heat, so more scattering can raise them. Those figures are of the mean over directions. In the worst one, half of the heat is carried by modes that hold 0.13% of the heat capacity, and the carriers' velocities have a median component that way of 1.3 km/s, and their lifetimes a median of 4.0 ps. In the best, those are 3.0%, 1.1 km/s and 0.81 ps.", "By frequency, in steps of 25 cm⁻¹ from zero, the shares of the heat are 35, 21, 9, 7, 4, 6, 4, 3, 5 and 3%, with 3% above 250. By branch, counted from the lowest at each wavevector, the first 6 carry 18, 15, 14, 3, 1 and 2%, and the other 66 together 47%.", "These are the 8 modes with the largest shares of the heat on this mesh of 275 wavevectors, each with its number of equivalent wavevectors, its frequency, speed and lifetime, and their joint share: branch 3 at q = (1/11, 0, 1/5), ×4, 28 cm⁻¹, 3.5 km/s, 4.3 ps, 4.1%; branch 3 at q = (1/11, 0, 0), ×2, 22 cm⁻¹, 3.8 km/s, 5.7 ps, 3.6%; branch 3 at q = (0, 0, 1/5), ×2, 16 cm⁻¹, 2.8 km/s, 10 ps, 3.5%; branch 1 at q = (1/11, 1/5, 0), ×4, 17 cm⁻¹, 1.8 km/s, 8.2 ps, 2.5%; branch 1 at q = (1/11, 1/5, 1/5), ×8, 18 cm⁻¹, 1.6 km/s, 5.8 ps, 2.5%; branch 2 at q = (1/11, 0, 0), ×2, 12 cm⁻¹, 2.1 km/s, 12 ps, 2.3%; branch 1 at q = (0, 1/5, 1/5), ×4, 14 cm⁻¹, 1.5 km/s, 9.7 ps, 2.1%; branch 2 at q = (0, 1/5, 0), ×2, 15 cm⁻¹, 2.1 km/s, 7.7 ps, 2.0%. The modes nearest Γ also stand for the longer waves that the mesh misses, so their shares, and those of the lowest frequencies, depend on the mesh. The four-phonon rates are sampled at random, so the lifetime and share of a mode that is scattered mostly that way can be far off.", "It would be 30% higher without four-phonon scattering, 1% higher with one isotope of each element, and the same by relaxation times, which treat every collision as resisting the flow. Tunnelling between modes gives 50% of it, or 0.19 W/(m K), which is left out of the shares of the heat above. Our own correction for the longest sound waves, which phono3py's mesh samples poorly, gives 6% of the conductivity. In grains of 100 nm, whose walls scatter every phonon, it is 0.36 W/(m K), or 95% as much. That includes 0.19 W/(m K) of tunnelling, which was calculated again with the walls' scattering added to the modes' widths. Of the heat in those grains, tunnelling aside, half is carried below 45 cm⁻¹ and nine tenths below 204, and the lowest three branches carry 44%. With tunnelling, the conductivity within such a grain is 0.58 W/(m K) along a, 0.29 along b and 0.22 along c. Tunnelling isn't calculated again for the mean values without four-phonon scattering and with one isotope of each element, but is held at 0.19 W/(m K).", "By the fitted force constants, the lowest optical mode at Γ is 31 cm⁻¹, with 75% of its kinetic energy on Se (27% on Se6 and 14% on Se4), 15% on Ba (12% on Ba2) and 10% on Fe; and the lowest mode of the waves that double the cell, at q = (0, 0, 1/2), is 25 cm⁻¹, moving the atoms mostly along b, with 51% of its kinetic energy on Se (13% on Se6 and 11% on Se4), 31% on Ba (16% on Ba2 and 15% on Ba1) and 18% on Fe. Under 40 cm⁻¹ the fit can be off by tens of cm⁻¹, and can hide a weak instability. A mode can be low because its atoms are heavy, so these shares needn't show which atom is held most loosely.", "At 600 K its phonons are strongly damped. Heat then also shifts their frequencies, which is left out, and can change the value by a third or more.", "A separate calculation of its harmonic spectrum, by frozen waves, found no imaginary mode at its own wavevectors.", "The remaining notes are on the crystal's structure and ground state.", "The crystal's relaxation began in space group Pnma with 24 atoms in the primitive cell, and didn't keep that symmetry."]}, "run_times": {"this_property": ["Drawing of randomly displaced supercells: 3 s on 4 vCPUs (Intel Xeon).", "r²SCAN+rVV10 single point, 40 runs (spin-polarised): from 42 s (144 atoms, 1 k-point) to 6.8 min (240 atoms, 2 k-points) on 16 vCPUs, summing to 2.2 h.", "PBEsol+U single point (48 atoms, 16 k-points, spin-polarised): 32 s on 16 vCPUs (AMD EPYC).", "PBEsol+U relaxation, 2 runs (48 atoms, 16 k-points, spin-polarised): 4.0 min (2 steps) and 11 min (9 steps) on 16 vCPUs (AMD EPYC).", "PBEsol+U single point, 2 runs (48 atoms, spin-polarised): 4.5 min (36 k-points) and 7.6 min (48 k-points) on 16 vCPUs (AMD EPYC).", "PBEsol+U single point with band energies, 3 runs (48 atoms, 36 k-points, spin-polarised): from 5.1 min (bands at 10 k-points) to 14 min (bands at 47 k-points) on 16 vCPUs (AMD EPYC), summing to 29 min.", "PBEsol+U DFPT permittivity and Born charges with their ground state (48 atoms, 3×3×3 k-mesh, 4×4×4 k-mesh for the field's response in a reduced basis, spin-polarised): 83 min on 32 vCPUs (Intel Xeon).", "phono3py and FourPhonon, phonon Boltzmann transport with three-phonon scattering and randomly sampled four-phonon processes, after a fit of force constants to given forces (24 atoms, 275 three-phonon q-points): 6.9 min on 16 vCPUs (AMD EPYC).", "Together these used 96 vCPU-hours."]}}